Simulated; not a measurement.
{"formula": "Ti2Ni2AlSb", "space_group": "I-42d", "property": "Seebeck coefficient against doping and temperature", "of": {"carriers": "holes"}, "method": {"name": "Boltzmann equation at a constant relaxation time, on r²SCAN's bands with spin–orbit coupling", "program": "The DFT code and BoltzTraP2 26.3.1", "known_error": "In our tests on 18 doped crystals with gaps under 1 eV in r²SCAN, it missed 76 measured coefficients by 24 μV/K in the median, and nine in ten by under 100."}, "notes": ["BoltzTraP2 interpolated the bands from 134 k-points that symmetry leaves distinct, and misses further points near the edges by about 2 meV.", "In an intermetallic compound of a transition metal, HSE06 can make the gap far too wide.", "Each mass is that of one parabolic band with as many holes and the same conductivity or Seebeck coefficient. Those are of the holes alone, and count the undoped crystal's own among them.", "The values without an axis are for grains of all orientations side by side.", "While one sign of carrier conducts, the coefficient depends on how the relaxation time changes with energy, and not on its length. The second set of values has scattering in proportion to the density of states, which in doped crystals missed measurements by more, nearly always falling short, and sometimes had the wrong sign.", "Doping only moves the Fermi level in the static crystal's bands, which is crude at 10²¹ per cm³. Phonon drag and polarons are left out, and whether the crystal can be so doped or so heated isn't calculated.", "The remaining notes are on the crystal's structure and ground state.", "In an intermetallic compound, boride, carbide or silicide of a transition metal, the gap in r²SCAN can be too wide as well as too narrow."], "caution": "Some of these results are doubtful; see the notes after them.", "values": {"net_doping_per_cm3": [1e+18, 1e+19, 1e+20, 1e+21], "seebeck_coefficient_microvolt_per_K": {"300 K": [752, 554, 357, 168], "600 K": [16, 588, 423, 227], "900 K": [-259, -152, 370, 257]}, "seebeck_coefficient_with_scattering_by_density_of_states_microvolt_per_K": {"300 K": [702, 504, 308, 124], "600 K": [-515, 383, 387, 196], "900 K": [-403, -395, 78, 234]}, "seebeck_coefficient_by_axis_microvolt_per_K": {"a": {"300 K": [755, 557, 359, 170], "600 K": [33, 591, 424, 228], "900 K": [-255, -145, 374, 258]}, "c": {"300 K": [746, 548, 351, 163], "600 K": [-23, 582, 421, 225], "900 K": [-266, -166, 362, 254]}}, "conductivity_over_relaxation_time_1e18_per_ohm_m_s": {"300 K": [0.012, 0.12, 1.2, 11], "600 K": [0.025, 0.086, 0.83, 7.8], "900 K": [0.44, 0.39, 0.7, 6.0]}, "conductivity_over_relaxation_time_by_axis_1e18_per_ohm_m_s": {"a": {"300 K": [0.013, 0.13, 1.3, 11], "600 K": [0.026, 0.092, 0.89, 8.3], "900 K": [0.46, 0.4, 0.74, 6.4]}, "c": {"300 K": [0.011, 0.11, 1.1, 9.5], "600 K": [0.023, 0.076, 0.73, 6.8], "900 K": [0.41, 0.35, 0.61, 5.2]}}, "undoped_seebeck_coefficient_microvolt_per_K": {"600 K": -326, "900 K": -269}, "undoped_seebeck_coefficient_with_scattering_by_density_of_states_microvolt_per_K": {"600 K": -576, "900 K": -403}, "undoped_seebeck_coefficient_by_axis_microvolt_per_K": {"a": {"600 K": -314, "900 K": -266}, "c": {"600 K": -353, "900 K": -276}}, "undoped_conductivity_over_relaxation_time_1e18_per_ohm_m_s": {"600 K": 0.029, "900 K": 0.45}, "undoped_conductivity_over_relaxation_time_by_axis_1e18_per_ohm_m_s": {"a": {"600 K": 0.03, "900 K": 0.47}, "c": {"600 K": 0.027, "900 K": 0.41}}, "undoped_carriers_of_each_sign_per_cm3": {"600 K": 8.4e+17, "900 K": 1.5e+19}, "fermi_level_below_the_valence_band_top_eV": {"300 K": [-0.17, -0.11, -0.05, 0.02], "600 K": [-0.37, -0.27, -0.15, -0.03], "900 K": [-0.42, -0.4, -0.28, -0.09]}, "conductivity_mass_in_electron_masses": {"300 K": [2.3, 2.3, 2.4, 2.6], "600 K": [3.4, 3.4, 3.4, 3.6], "900 K": [4.4, 4.5, 4.5, 4.7]}, "seebeck_mass_in_electron_masses": {"300 K": [7.4, 7.4, 7.4, 7.2], "600 K": [6.3, 6.3, 6.3, 6.0], "900 K": [5.4, 5.4, 5.4, 5.2]}, "highest_power_factor_over_relaxation_time_1e10_W_per_m_K2_s": {"300 K": 30, "600 K": 40, "900 K": 40}, "doping_at_that_power_factor_per_cm3": {"300 K": 1e+21, "600 K": 1e+21, "900 K": 1e+21}, "seebeck_coefficient_at_that_power_factor_microvolt_per_K": {"300 K": 170, "600 K": 227, "900 K": 257}, "gap_of_these_bands_eV": 0.69}, "structure": {"cell": {"a": 5.797, "c": 11.597}, "sites": [["Ti", "8c", 0, 0, 0.2432], ["Ni", "8d", 0.2422, 0.25, 0.125], ["Al", "4a", 0, 0, 0], ["Sb", "4b", 0, 0, 0.5]], "relaxed_in": "r²SCAN", "starting_structure": "a calculated one from the Open Quantum Materials Database"}, "ground_state": {"method": "r²SCAN", "program": "dft", "energy_above_hull_meV_per_atom": 0, "magnetic_order": "none"}, "notes_on_the_results": {"notes": ["The undoped crystal's own electrons and holes change the coefficient by 10 μV/K or more up to 10¹⁹ per cm³ at 600 K and up to 10²⁰ at 900 K, and the second set's often at heavier doping and lower temperature too. Those values, of which some even have their sign reversed, hang on the gap, and on giving electrons and holes the same relaxation time. HSE06 gives these bands a gap of 0.79 eV.", "The bands have a gap of 0.69 eV, against a gap of 0.69 eV without spin–orbit coupling.", "Within 0.3 eV of their top, the valence bands have maxima at Γ (one valley, shared by 2 bands), at Γ (one valley, 0.04 eV lower), at the zone-boundary point k = (0.5, 0.5, 0) (2 valleys, in one spin–orbit branch, 0.16 eV lower), at the zone-boundary point k = (0.5, 0.5, 0.5) (one valley, in one spin–orbit branch, 0.29 eV lower) and further off at other points. Here k is in the reciprocal axes of the conventional cell. Valleys with a barrier of under 15 meV between them count as one. Where the coupling parts the spins, a valley that is named for a point may lie beside it.", "The undoped values hang on the gap, and the coefficient above all on the assumption that electrons and holes have the same relaxation time. At 300 K the gap is too wide for the sums to give them.", "The highest power factor is sought among the dopings of 10¹⁷ to 10²¹ per cm³ that give the coefficient the carriers' own sign, and leave the Fermi level within 0.5 eV of the gap. At 600 and 900 K it is still rising at one of those limits."]}, "run_times": {"this_property": ["r²SCAN+SOC single point with band energies, 3 runs (12 atoms, 5×5×5 k-mesh): from 19 s (bands at 30 k-points) to 65 s (bands at 109 k-points) on 16 vCPUs, summing to 1.9 min.", "BoltzTraP2, band interpolation and Boltzmann transport (12 atoms, 32 bands, 134 irreducible k-points): 13 s on 4 vCPUs (Intel Xeon).", "BoltzTraP2, band interpolation and search for valleys (12 atoms, 32 bands, 134 irreducible k-points): 3 s on 4 vCPUs (Intel Xeon).", "Together these used 31 vCPU-minutes."]}}